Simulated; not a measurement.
{"formula": "C12H12Br2CdN2", "space_group": "C2/c", "property": "spin–orbit splittings at the band edges", "method": {"name": "r²SCAN with spin–orbit coupling", "program": "dft", "known_error": "In our tests on 11 semiconductors with no atom heavier than tellurium, r²SCAN's split-off energies were typically 5% under the measured ones (in Carrier and Wei, arXiv:cond-mat/0403409), while its gaps are usually too narrow, and its spin splittings have had only one test against measurement (Sakano et al., arXiv:1205.3005)."}, "notes": ["The bands, and so the gap, were made self-consistent with spin–orbit coupling, with no atom moved.", "The crystal has an inversion, which with time reversal keeps every level twofold, so no band's spins are split.", "Coordinates of k are in the reciprocal axes of the conventional cell.", "The remaining notes are on the crystal's structure and ground state.", "The gap in r²SCAN+rVV10 is typically 20 to 30% too narrow, by our tests."], "values": {"r²SCAN_gap_without_the_coupling_eV": 2.93, "r²SCAN_gap_with_the_coupling_eV": 2.87, "valence_top_at": "near k = (0.42, 0.42, 0.25)", "conduction_bottom_at": "Γ", "valence_spin_splitting_meV": 0, "valence_spin_splitting_coefficient_α_eV_Å": 0, "conduction_spin_splitting_meV": 0, "conduction_spin_splitting_coefficient_α_eV_Å": 0}, "structure": {"cell": {"a": 17.894, "b": 10.426, "c": 7.254, "beta": 108.5}, "sites": [["N", "8f", 0.0685, 0.235, 0.3974], ["H", "8f", 0.0586, 0.0845, 0.83], ["H", "8f", 0.1588, 0.3369, 0.5847], ["H", "8f", 0.205, 0.1281, 0.2435], ["H", "8f", 0.1802, 0.1864, 1.0036], ["H", "8f", 0.243, 0.1432, 0.7087], ["H", "8f", 0.2654, 0.0883, 0.1015], ["Cd", "4e", 0, 0.42, 0.25], ["C", "8f", 0.0393, 0.1203, 0.3257], ["C", "8f", 0.0818, 0.0079, 0.3898], ["C", "8f", 0.1392, 0.2413, 0.5326], ["C", "8f", 0.1563, 0.0135, 0.5281], ["C", "8f", 0.1851, 0.134, 0.601], ["C", "8f", 0.2044, 0.1043, 0.0961], ["Br", "8f", 0.0951, 0.4125, 1.0024]], "relaxed_in": "r²SCAN+rVV10", "starting_structure": "a measured one from the Crystallography Open Database"}, "ground_state": {"method": "r²SCAN+rVV10", "program": "dft", "energy_above_hull_meV_per_atom": 145, "magnetic_order": "none"}, "notes_on_the_results": {"notes": ["Without the coupling, neither edge is a threefold level that lies clear of the other bands, so no split-off energy is given."]}, "run_times": {"this_property": ["r²SCAN single point, 2 runs (58 atoms): 11 s (24 k-points) and 14 s (60 k-points) on 16 vCPUs (AMD EPYC).", "r²SCAN single point with band energies, 2 runs (58 atoms, 24 k-points): 22 s (bands at 54 k-points) and 25 s (bands at 43 k-points) on 16 vCPUs (AMD EPYC).", "r²SCAN+SOC single point with band energies (58 atoms, 24 k-points, with a search for the band edges over many further k-points): 70 s on 16 vCPUs (AMD EPYC).", "Together these used 38 vCPU-minutes."]}}